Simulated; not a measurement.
{"formula": "ScIrCl6", "space_group": "C2", "property": "orbital make-up of the electronic states", "method": {"name": "r²SCAN+rVV10, with Löwdin's projections of the states", "program": "our DFT code", "known_error": "In our tests on 61 crystals, our DFT code and VASP agreed within 0.05 eV on a centre and 1 point on a share nine times in ten, but another choice of orbitals often changes a share by 10 to 60% of itself, and typically moves a centre by 0.1 eV, or by 0.3 for an early metal's d and 0.7 for a metal's p."}, "notes": ["Our DFT code projects the states on free atoms' orbitals, made orthogonal by Löwdin's method, and our own script averages over energy, so counts and shares are approximate.", "A shell's centre is the mean energy of the middle 80% of its filled states, over all its element's atoms, and its marks are the means around their 10% and 90% points. Its count includes its share of the bonds, so a formally empty shell has one too.", "Energies are from the valence-band top, and states are counted down to −12 eV, or −17 for Sc 3d and Cl 3p. A shell may have gaps between its marks, so its centre is a mean and needn't be a level. Weight in a distant band can pull a mark far out, and the centre too.", "The shares of the highest filled and the lowest empty state are means over any states that are degenerate with them. Those within 0.3 eV can differ, since a flatter band nearby can outweigh that state.", "The rest of the states lies in shells that aren't named, such as most elements' outer s, or in no orbital, as between the atoms. Most metals' empty p shells aren't projected on, so their neighbours' counts and shares take in part of that weight.", "The d shell of Sc is wide enough to take in part of the neighbours' states, so its weight in the filled states can be too high.", "These states are calculated without spin–orbit coupling, which would split Ir 5d.", "The remaining notes are on the crystal's structure and ground state.", "In our tests on compounds of Rh, Ir, Pd, Pt or Au with oxygen or a halogen, the gap in r²SCAN+rVV10 was typically 30 to 50% narrower than HSE06's, which may itself be too wide.", "With spin–orbit coupling a gap in r²SCAN+rVV10 is usually too narrow, so it needn't be nearer the real one than the gap without."], "structure": {"cell": {"a": 6.063, "b": 10.476, "c": 6.187, "beta": 108.59}, "sites": [["Sc", "2a", 0, 0, 0], ["Ir", "2a", 0, 0.3328, 0], ["Cl", "4c", 0.2311, 0.1746, 0.2396], ["Cl", "4c", 0.2387, 0.3346, 0.7642], ["Cl", "4c", 0.237, 0.4896, 0.2375]], "relaxed_in": "r²SCAN+rVV10", "starting_structure": "a calculated one from the Open Quantum Materials Database"}, "values": {"filled_shells": {"Sc 3d": {"electrons_per_atom": 1.5, "centre_eV": null, "lower_mark_eV": null, "upper_mark_eV": -1.7}, "Ir 5d": {"electrons_per_atom": 7.4, "centre_eV": -2.28, "lower_mark_eV": -5.1, "upper_mark_eV": -0.2}, "Cl 3p": {"electrons_per_atom": 5.3, "centre_eV": -3.23, "lower_mark_eV": -5.1, "upper_mark_eV": -1.4}}, "shares_within_0.3_eV_of_the_valence_band_top_percent": {"Ir 5d": 60, "Cl 3p": 38, "Sc 3d": 1, "the rest": 1}, "shares_within_0.3_eV_of_the_conduction_band_bottom_percent": {"Ir 5d": 42, "Cl 3p": 32, "Sc 3d": 20, "the rest": 5}, "shares_of_the_highest_filled_state_percent": {"Ir 5d": 58, "Cl 3p": 41, "Sc 3d": 1, "the rest": 1}, "shares_of_the_lowest_empty_state_percent": {"Ir 5d": 48, "Cl 3p": 33, "Sc 3d": 13, "the rest": 6}}, "ground_state": {"method": "r²SCAN+rVV10", "program": "our DFT code", "energy_above_hull_meV_per_atom": 18, "magnetic_order": "none"}, "notes_on_the_results": {"notes": ["Part of Sc 3d lies far down, among the s bands, which pull its lower mark down to −12.6 eV, and can pull its centre too, which comes out at −4.08 eV, so neither is given as a value."]}, "run_times": {"this_property": ["Our DFT code, r²SCAN+rVV10 single point with density of states (8 atoms, 5×5×5 k-mesh, 1,210-point k-mesh for the density of states): 44 s on 16 vCPUs (Intel Xeon)."]}}